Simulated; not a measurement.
{"formula": "ScPd6Pb", "space_group": "P4/mmm", "property": "optical response and colour of a metal", "method": {"name": "r²SCAN", "program": "dft", "known_error": "In our tests on 21 metals, its reflectance near 633 nm missed the measured one by 4 percentage points in the median, but by 19 to 28 in copper, TiN and AuAl₂, and in an earlier test by 38 in VN."}, "notes": ["The spectrum is that of independent particles, without local fields or spin–orbit coupling. The free electrons' damping isn't calculated, but taken as 0.1 eV. The transitions between bands are smeared by 0.1 eV, and their lifetimes, which would smooth peaks and dips, are left out.", "A reflectance is a flat surface's at normal incidence, and the colour is that of its mirror reflection in daylight. They and ε are means over polarisations. The film is free-standing and has that mean ε, and the sunlight is AM1.5G. The sphere is far smaller than the wavelength, and a value for a range is a mean over photon energy.", "The lowest plasmon is taken as the first energy at which ε₁ rises through zero with an ε₂ under 2, or under 5 if that zero is sharp."], "values": {"unscreened_plasma_energy_of_free_electrons_eV": 3.84, "least_unscreened_plasma_energy_over_polarisations_eV": 3.77, "polarisation_of_plasmon_and_onset": "none, as they are those of the mean ε", "lowest_plasmon_eV": null, "interband_onset_eV": null, "reflectance_percent": {"450 nm": 62, "550 nm": 60, "633 nm": 58, "650 nm": 58}, "permittivity_at_633_nm": {"ε1": 4.8, "ε2": 30}, "interband_ε2": {"0.5 eV": 22, "0.75 eV": 22, "1 eV": 28, "1.25 eV": 35, "1.5 eV": 32, "2 eV": 30, "3 eV": 14, "5 eV": 7.4}, "colour_CIELAB": {"L*": 82, "a*": -1, "b*": -2, "C*": 2}, "sunlight_absorbed_by_an_opaque_piece_percent": 42, "daylight_through_a_10_nm_film_percent": 15, "width_of_hyperbolic_range_eV": 0.0, "absorption_of_a_small_sphere_in_water_um2_per_um3": {"400 to 700 nm": 11, "700 to 1350 nm": 3.5}, "mean_interband_ε2_from_800_to_2500_nm": 28}, "structure": {"cell": {"a": 4.023, "c": 8.047}, "sites": [["Sc", "1a", 0, 0, 0], ["Pd", "1c", 0.5, 0.5, 0], ["Pd", "1d", 0.5, 0.5, 0.5], ["Pd", "4i", 0, 0.5, 0.2426], ["Pb", "1b", 0, 0, 0.5]], "relaxed_in": "r²SCAN", "starting_structure": "a calculated one from the Alexandria database"}, "ground_state": {"method": "r²SCAN", "program": "dft", "energy_above_hull_meV_per_atom": 0, "magnetic_order": "none"}, "notes_on_the_results": {"notes": ["The free electrons' plasma energy is 3.84 eV (3.8 across c and 4.0 along c). The mean ε₁ first rises through zero at 0.61 eV, but with an ε₂ of 29 that is too damped to count as a plasmon. The mean ε has no plasmon up to 24 eV.", "Up to 8 eV, the mean ε₂ of the transitions between bands has a local peak of 35 at 1.2 eV. It is already over 1 at 0.3 eV, the lowest energy that is looked at, so no onset is given.", "At 633 nm, depending on the polarisation, it reflects 59% across c and 56% along c, a contrast of 3 points.", "The absorption of a small sphere of it in water has no strong, clear peak between 0.5 and 5 eV, but rises to 71 μm² per μm³ by 5 eV. The sphere's plasmon needs ε₁ near −3.5 and a small ε₂.", "From 2.17 eV to 2.42 eV, ε₁ is negative for one polarisation and positive for another. But to count as hyperbolic it has to be larger in size than ε₂ in both, and no such range is 0.05 eV wide. Within that stretch it comes nearest at 2.33 eV, where ε is −6.0 + 27i across c and 6.2 + 29i along c."]}, "run_times": {"this_property": ["r²SCAN single point with independent-particle optics (8 atoms, 486 k-points, 143 bands, k·p interpolation between the k-points): 3.1 min on 4 vCPUs (Intel Xeon)."]}}